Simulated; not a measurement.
{"formula": "Cs2NiFe(CN)6", "space_group": "Fm-3m", "property": "infrared spectrum", "method": {"name": "r²SCAN, from the harmonic vibrations at Γ and the Born charges, with those charges from Berry phases, and with the electronic permittivity in HSE06", "program": "dft", "known_error": "In our tests of r²SCAN on 200 measured infrared and Raman lines of 41 crystals, half of the frequencies were within 1.6% and nine in ten within 7%, soft ones worst, but no intensity was compared with a measurement; none of those tests was on a magnet."}, "notes": ["In our tests HSE06's electronic permittivity was 5% below the measured one in MnO, and 7 to 25% below PBEsol+U's in four oxides.", "Only a few kinds of bond are examined in naming a mode's motion, so it may also stretch others.", "The lines are at their harmonic, transverse frequencies. Stability away from Γ wasn't calculated. Intensities are areas, averaged over directions and for a mole of the formula as it's written. A relative one has the largest as 100, and is null where symmetry forbids the line. Only the main shares of the kinetic energy are given.", "The remaining notes are on the crystal's structure and ground state.", "r²SCAN can choose the wrong magnetic order, or give one to a crystal that really has none."], "caution": "The crystal's structure or ground state is in some doubt; see the notes after the results.", "values": {"infrared_active_lines": 6, "strongest_line_cm-1": 2131, "its_intensity_km_per_mol": 3647, "total_intensity_km_per_mol": 4723, "highest_polar_longitudinal_frequency_cm-1": 2149, "lines": [{"frequency_cm-1": 45, "symmetry": "T2g", "relative_intensity": null, "raman_active": true, "kinetic_energy": "Cs 100%"}, {"frequency_cm-1": 55, "symmetry": "T1u", "relative_intensity": 4, "raman_active": false, "kinetic_energy": "Cs 50%, N 15%"}, {"frequency_cm-1": 63, "symmetry": "T1g", "relative_intensity": null, "raman_active": false, "kinetic_energy": "N 75%, C 25%", "motion": "shifts CN groups"}, {"frequency_cm-1": 203, "symmetry": "T2u", "relative_intensity": null, "raman_active": false, "kinetic_energy": "N 85%, C 15%", "motion": "shifts CN groups"}, {"frequency_cm-1": 222, "symmetry": "T1u", "relative_intensity": 6, "raman_active": false, "kinetic_energy": "Ni 56%, Fe 28%"}, {"frequency_cm-1": 265, "symmetry": "T2g", "relative_intensity": null, "raman_active": true, "kinetic_energy": "N 87%", "motion": "shifts CN groups"}, {"frequency_cm-1": 276, "symmetry": "T1u", "relative_intensity": 7, "raman_active": false, "kinetic_energy": "N 70%, Ni 18%", "motion": "shifts CN groups"}, {"frequency_cm-1": 361, "symmetry": "T1g", "relative_intensity": null, "raman_active": false, "kinetic_energy": "C 75%, N 25%", "motion": "turns CN groups"}, {"frequency_cm-1": 463, "symmetry": "Eg", "relative_intensity": null, "raman_active": true, "kinetic_energy": "N 55%, C 45%", "motion": "shifts CN groups"}, {"frequency_cm-1": 470, "symmetry": "T1u", "relative_intensity": 1, "raman_active": false, "kinetic_energy": "C 51%, N 36%", "motion": "shifts CN groups"}, {"frequency_cm-1": 501, "symmetry": "T2u", "relative_intensity": null, "raman_active": false, "kinetic_energy": "C 85%, N 15%", "motion": "turns CN groups"}, {"frequency_cm-1": 504, "symmetry": "A1g", "relative_intensity": null, "raman_active": true, "kinetic_energy": "N 55%, C 45%", "motion": "shifts CN groups"}, {"frequency_cm-1": 537, "symmetry": "T2g", "relative_intensity": null, "raman_active": true, "kinetic_energy": "C 86%", "motion": "turns CN groups"}, {"frequency_cm-1": 617, "symmetry": "T1u", "relative_intensity": 12, "raman_active": false, "kinetic_energy": "C 54%, Fe 37%"}, {"frequency_cm-1": 2131, "symmetry": "T1u", "relative_intensity": 100, "raman_active": false, "kinetic_energy": "C 54%, N 46%", "motion": "stretches C–N"}, {"frequency_cm-1": 2141, "symmetry": "Eg", "relative_intensity": null, "raman_active": true, "kinetic_energy": "C 55%, N 45%", "motion": "stretches C–N"}, {"frequency_cm-1": 2198, "symmetry": "A1g", "relative_intensity": null, "raman_active": true, "kinetic_energy": "C 55%, N 45%", "motion": "stretches C–N"}]}, "structure": {"cell": {"a": 10.213}, "sites": [["Cs", "8c", 0.25, 0.25, 0.25], ["Ni", "4a", 0, 0, 0], ["Fe", "4b", 0.5, 0.5, 0.5], ["C", "24e", 0.3157, 0, 0], ["N", "24e", 0.2013, 0, 0]], "relaxed_in": "r²SCAN", "starting_structure": "a calculated one from the Materials Project"}, "ground_state": {"method": "r²SCAN", "program": "dft", "energy_above_hull_meV_per_atom": 12, "magnetic_order": "ferromagnetic", "kind_of_order_is_decided_in_this_method": false}, "notes_on_the_results": {"notes": ["By symmetry, the optical modes are 2A1g + 2Eg + 3T2g, seen in Raman spectra alone; 6T1u, seen in infrared spectra alone; and 2T1g + 2T2u, seen in neither.", "The Born charges, as means over directions and each element's atoms, are 1.32 for Cs, 2.03 for Ni, −2.61 for Fe, 0.80 for C and −1.15 for N. A line's dipole needn't follow from the mean Born charges, since their principal values run from 0.24 to 1.92 for C and from −2.12 to −0.66 for N. A flat surface's strongest phonon polariton, at which the permittivity is −1, lies at 2145 cm⁻¹.", "The remaining notes are on the crystal's structure and ground state.", "The magnetic order is undecided, since the lowest states are too close to rank with confidence. The spins lie 7.2 Å or more apart and hardly couple, so they would be paramagnetic at all but the lowest temperatures.", "The gap depends on the order: in r²SCAN and on the same k-points, another state, with opposed spins and no net moment, has a gap that is 0.09 eV wider.", "Without a U, the gap in r²SCAN of a compound with moments on an open d shell can be several times too narrow."]}, "run_times": {"this_property": ["r²SCAN finite-difference Γ-point phonons with their ground state (16 atoms, 4×4×4 k-mesh, spin-polarised): 71 s on 16 vCPUs (AMD EPYC).", "r²SCAN single point with Berry-phase polarisation, 8 runs (16 atoms, 4×4×4 k-mesh, spin-polarised): 13 to 25 s each on 4 vCPUs (AMD EPYC), summing to 2.8 min.", "r²SCAN single point with Berry-phase polarisation, 2 runs (16 atoms, 4×4×4 k-mesh, spin-polarised): 11 to 12 s each on 16 vCPUs (AMD EPYC).", "HSE06 single point (16 atoms, 2×2×2 k-mesh, spin-polarised): 12 s on 16 vCPUs (AMD EPYC).", "HSE06 DFPT permittivity and Born charges with their ground state (16 atoms, 2×2×2 k-mesh, further k-points of its own for the field's response, spin-polarised): 68 s on 16 vCPUs (AMD EPYC).", "Together these used 57 vCPU-minutes."]}}